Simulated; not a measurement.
{"formula": "HfZr2NiIr2Al3", "space_group": "Amm2", "property": "Bader charges", "method": {"name": "r²SCAN, with Bader's analysis of the density", "program": "our DFT code", "known_error": "In our tests on over 100 crystals, our DFT code's and VASP's mean charges of an element differed by 0.01 e in the median, and by about 0.3 e at most, in perchlorates, where our DFT code's match a calculation with all the electrons."}, "notes": ["A Bader charge is not an oxidation state: in a salt it's usually smaller, and in an alloy it also counts how the atoms share the space.", "Our own script averages the atoms' charges, and gives any maximum of the density on a bond between two like atoms of a non-metal or metalloid to those atoms.", "Electrons between the atoms, as in an electride, count as an atom's unless the density has a maximum there.", "The values leave out spin–orbit coupling."], "values": {"mean_charges_e": {"Hf": 1.69, "Zr": 1.65, "Ni": -3.05, "Ir": -3.01, "Al": 1.37}, "mean_basin_volumes_Å3": {"Hf": 13.4, "Zr": 13.4, "Ni": 25.0, "Ir": 28.7, "Al": 9.3}}, "structure": {"cell": {"a": 3.451, "b": 12.263, "c": 7.109}, "sites": [["Hf", "2a", 0, 0, 0], ["Zr", "4d", 0, 0.2021, 0.3944], ["Ni", "2a", 0, 0, 0.5981], ["Ir", "4e", 0.5, 0.1654, 0.0959], ["Al", "2b", 0.5, 0, 0.3503], ["Al", "4e", 0.5, 0.1228, 0.7206]], "relaxed_in": "r²SCAN", "starting_structure": "a calculated one from the Open Quantum Materials Database"}, "ground_state": {"method": "r²SCAN", "program": "our DFT code", "energy_above_hull_meV_per_atom": 18, "magnetic_order": "none"}, "run_times": {"this_property": ["Our DFT code, r²SCAN single point with Bader charges (9 atoms, 576 k-points): 50 s on 4 vCPUs (AMD EPYC)."]}}